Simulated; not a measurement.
{"formula": "K2TiP2", "space_group": "Ibam", "property": "Bader charges", "method": {"name": "r²SCAN+rVV10, with Bader's analysis of the density", "program": "our DFT code", "known_error": "In our tests on over 100 crystals, our DFT code's and VASP's mean charges of an element differed by 0.01 e in the median, and by about 0.3 e at most, in perchlorates, where our DFT code's match a calculation with all the electrons."}, "notes": ["A Bader charge is not an oxidation state: in a salt it's usually smaller, and in an alloy it also counts how the atoms share the space.", "Our own script averages the atoms' charges, and gives any maximum of the density on a bond between two like atoms of a non-metal or metalloid to those atoms."], "caution": "The crystal's structure or ground state is in some doubt; see the notes after the results.", "structure": {"cell": {"a": 7.025, "b": 12.925, "c": 6.33}, "sites": [["K", "8j", 0.1466, 0.3479, 0], ["Ti", "4a", 0, 0, 0.25], ["P", "8j", 0.1807, 0.0969, 0]], "relaxed_in": "r²SCAN+rVV10", "starting_structure": "a calculated one from the Alexandria database"}, "values": {"mean_charges_e": {"K": 0.78, "Ti": 1.56, "P": -1.56}, "mean_basin_volumes_Å3": {"K": 23.3, "Ti": 11.1, "P": 43.0}}, "ground_state": {"method": "r²SCAN+rVV10", "program": "our DFT code", "energy_above_hull_meV_per_atom": 3, "magnetic_order": "none"}, "notes_on_the_results": {"notes": ["The remaining notes are on the crystal's structure and ground state.", "At its size, the gap in r²SCAN+rVV10 is typically 20 to 40% too narrow, by our tests, and can be under half the real one."]}, "run_times": {"this_property": ["Our DFT code, r²SCAN+rVV10 single point with Bader charges (10 atoms, 128 k-points): 37 s on 4 vCPUs (Intel Xeon)."]}}